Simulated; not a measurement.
{"formula": "Hf4GaC2Sb", "space_group": "P-6m2", "property": "optical response and colour of a metal", "method": {"name": "r²SCAN", "program": "dft", "known_error": "In our tests on 21 metals, its reflectance near 633 nm missed the measured one by 4 percentage points in the median, but by 19 to 28 in copper, TiN and AuAl₂, and in an earlier test by 38 in VN."}, "notes": ["The spectrum is that of independent particles, without local fields or spin–orbit coupling. The free electrons' damping isn't calculated, but taken as 0.1 eV. The transitions between bands are smeared by 0.1 eV, and their lifetimes, which would smooth peaks and dips, are left out.", "A reflectance is a flat surface's at normal incidence, and the colour is that of its mirror reflection in daylight. They and ε are means over polarisations. The film is free-standing and has that mean ε, and the sunlight is AM1.5G. The sphere is far smaller than the wavelength, and a value for a range is a mean over photon energy. The dip is the lowest clear local minimum from 390 to 750 nm, and its place is only rough.", "The lowest plasmon is taken as the first energy at which ε₁ rises through zero with an ε₂ under 2, or under 5 if that zero is sharp. The strongest peak of energy loss can lie far higher. Over 8 eV ε₁ often grazes zero, so the plasmon can be many eV wide, and another zero could have counted. Its energy hasn't been tested against measurement."], "values": {"unscreened_plasma_energy_of_free_electrons_eV": 4.35, "least_unscreened_plasma_energy_over_polarisations_eV": 2.41, "polarisation_of_plasmon_and_onset": "across c", "lowest_plasmon_eV": 19.13, "interband_onset_eV": null, "reflectance_percent": {"450 nm": 46, "550 nm": 53, "633 nm": 56, "650 nm": 57}, "permittivity_at_633_nm": {"ε1": -2.8, "ε2": 16}, "dip_in_reflectance": {"wavelength_nm": 400, "reflectance_percent": 38}, "interband_ε2": {"0.5 eV": 61, "0.75 eV": 51, "1 eV": 35, "1.25 eV": 27, "1.5 eV": 23, "2 eV": 15, "3 eV": 10, "5 eV": 9.5}, "plasmonic_quality_−ε1/ε2_at_633_nm": 0.17, "colour_CIELAB": {"L*": 77, "a*": 2, "b*": 7, "C*": 7}, "sunlight_absorbed_by_an_opaque_piece_percent": 42, "daylight_through_a_10_nm_film_percent": 31, "width_of_hyperbolic_range_eV": 0.0, "absorption_of_a_small_sphere_in_water_um2_per_um3": {"400 to 700 nm": 19, "700 to 1350 nm": 5.2}, "mean_interband_ε2_from_800_to_2500_nm": 39}, "structure": {"cell": {"a": 3.336, "c": 13.896}, "sites": [["Hf", "2g", 0, 0, 0.3354], ["Hf", "2h", "1/3", "2/3", 0.1591], ["Ga", "1a", 0, 0, 0], ["C", "2i", "2/3", "1/3", 0.2476], ["Sb", "1d", "1/3", "2/3", 0.5]], "relaxed_in": "r²SCAN", "starting_structure": "a calculated one from the Open Quantum Materials Database"}, "ground_state": {"method": "r²SCAN", "program": "dft", "energy_above_hull_meV_per_atom": 47, "magnetic_order": "none"}, "notes_on_the_results": {"notes": ["The free electrons' plasma energy is 4.35 eV (5.0 across c and 2.4 along c). The plasmon is given for light polarised across c, where the crystal conducts best. That polarisation's ε₁ first rises through zero at 2.99 eV, but with an ε₂ of 8.1 that is too damped to count as a plasmon. The lowest zero that is sharp, or has little loss, is the plasmon at 19.13 eV.", "Up to 8 eV, the mean ε₂ of the transitions between bands has a local peak of 63 at 0.6 eV. For light polarised across c, the ε₂ of the transitions between bands is already over 1 at 0.3 eV, the lowest energy that is looked at, so no onset is given. A clear window, in which it stays under 1 just above the plasmon, is looked for only where the plasmon lies under 5 eV.", "At 633 nm, by axis, ε is −7.5 + 16i across c and 6.6 + 16i along c. Depending on the polarisation, it reflects 61% across c and 45% along c, a contrast of 16 points.", "Between 0.5 and 5 eV, a small sphere of it in water absorbs with its most prominent peak at 2.96 eV, where its cross-section for each volume is 28 μm² per μm³ and ε is −0.52 + 8.2i for the polarisation that absorbs most. By 5 eV that cross-section has risen further, to 48. The sphere's plasmon needs ε₁ near −3.5 and a small ε₂.", "From 1.21 eV to 2.98 eV, ε₁ is negative for one polarisation and positive for another, and that is the widest of several such stretches. But to count as hyperbolic it has to be larger in size than ε₂ in both, and no such range is 0.05 eV wide. Within that stretch it comes nearest at 2.01 eV, where ε is −6.8 + 15i across c and 6.9 + 16i along c."]}, "run_times": {"this_property": ["r²SCAN single point with independent-particle optics (8 atoms, 676 k-points, 132 bands, k·p interpolation between the k-points): 2.0 min on 4 vCPUs (AMD EPYC)."]}}